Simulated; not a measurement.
{"formula": "Fr2V3O8", "space_group": "P4bm", "property": "effective masses", "method": {"name": "r²SCAN+U without spin–orbit coupling or phonons, as the bare bands' conductivity masses, averaged over each edge's carriers at 300 K", "program": "The DFT code and BoltzTraP2 26.3.1"}, "notes": ["A carrier's mass is the harmonic mean over directions.", "The distance to the next band is the least at one k-point, among the states within 0.1 eV of the edge.", "A density-of-states mass is that of one band with both spins which would hold as many carriers.", "The moments are held in their order, which a real crystal may have lost at 300 K. Another order, even of nearly the same energy, can halve or double a heavy mass.", "Values are capped at 50 mₑ. A heavier mass is only rough, and the interpolation's noise can make it far too light.", "These masses can depend strongly on the U, and with the same U two codes differed by a quarter in one of our tests. Real carriers in such a crystal may hop as small polarons, which are left out.", "The remaining notes are on the crystal's structure and ground state.", "Nearly all the compounds of Fr from which the hull is built are copies of like elements' compounds, so a missing competing phase is likelier than usual.", "r²SCAN+U can choose the wrong magnetic order, or give one to a crystal that really has none.", "A U can give moments to a compound with one d electron that really has none, as it does the metal SrVO₃, and VO₂, whose ions really pair."], "caution": "Some of these results are doubtful; see the notes after them.", "structure": {"cell": {"a": 8.926, "c": 6.294}, "sites": [["Fr", "4c", 0.1719, 0.6719, 0], ["V", "2a", 0, 0, 0.477], ["V", "4c", 0.3668, 0.8668, 0.4783], ["O", "2a", 0, 0, 0.7317], ["O", "2b", 0.5, 0, 0.3743], ["O", "4c", 0.3713, 0.8713, 0.7372], ["O", "8d", 0.0837, 0.1932, 0.3836]], "relaxed_in": "r²SCAN+U (U = 1 eV on V)", "starting_structure": "a guess, made by putting other elements into another crystal's structure, with its cell estimated from like compounds, by learned potentials and a fit to DFT's volumes"}, "values": {"electron_mass_mₑ": 10, "electron_masses_by_direction_mₑ": {"in the ab plane": 8.1, "along c": 21}, "electron_density_of_states_mass_mₑ": 7.1, "effective_density_of_conduction_states_at_300_K_per_cm3": 4.7e+20, "conduction_bottom_at": "Γ", "distance_to_the_next_conduction_band_of_its_spin_eV": 0.0, "distance_to_the_conduction_bottom_of_the_other_spin_eV": 0.05, "hole_mass_mₑ": 7.7, "hole_masses_by_direction_mₑ": {"in the ab plane": 5.2, "along c": "over 50"}, "hole_density_of_states_mass_mₑ": 6.3, "effective_density_of_valence_states_at_300_K_per_cm3": 4e+20, "valence_top_at": "Γ", "distance_to_the_next_valence_band_of_its_spin_eV": 0.0, "distance_to_the_valence_top_of_the_other_spin_eV": 1.93}, "ground_state": {"method": "r²SCAN+U", "program": "dft", "energy_above_hull_meV_per_atom": 0, "magnetic_order": "ferromagnetic", "kind_of_order_is_decided_in_this_method": false}, "notes_on_the_results": {"notes": ["Holes, whose edge lies at Γ: 5.15 mₑ in the ab plane and 870 along c, with a harmonic mean of 7.70. Their density-of-states mass, that of one band with both spins which would hold as many carriers as all their valleys do, is 6.34 mₑ. At the edge's own wavevector, the next band of its spin lies 0.33 eV lower. Among the states within 0.1 eV of the edge, that vertical distance falls to zero. The other spin's edge lies about 1.93 eV lower.", "The gap of these bands, 1.77 eV, is well under HSE06's, 3.09, but HSE06 can overstate the gaps of such compounds, so either may be the nearer.", "The remaining notes are on the crystal's structure and ground state.", "The magnetic order is undecided, since the lowest states are too close to rank with confidence."], "on_the_method": {"known_error": "We have no test on magnets or on bands as narrow as its electrons' and holes', whose masses depend strongly on the functional and the U, and whose real carriers often hop as small polarons."}}, "run_times": {"this_property": ["r²SCAN+U single point with band energies, 6 runs (26 atoms, 128 k-points, spin-polarised): from 93 s (bands at 2 k-points) to 23 min (bands at 208 k-points) on 16 vCPUs (Intel Xeon), summing to 70 min.", "BoltzTraP2, band interpolation and Boltzmann transport (26 atoms, 13 bands, 376 irreducible k-points): 6 s on 4 vCPUs (AMD EPYC).", "Together these used 19 vCPU-hours."]}}